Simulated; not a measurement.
{"formula": "Ti6IrGa", "space_group": "Pm-3", "property": "magnetic ordering temperature, exchange couplings and magnons", "method": {"name": "r²SCAN linear response, with a classical Monte Carlo", "program": "The DFT code and UppASD 6.0.2"}, "notes": ["The spins are turned slightly, with all the electrons free to relax, and the energy is mapped on E = −Σ J e·e over pairs of unit vectors, so a positive J favours parallel spins.", "The model leaves out anisotropy, which can hold a collinear order against a small gain.", "The Curie–Weiss temperature is much rougher than an ordering temperature, and can have the wrong sign where couplings compete.", "A coupling's neighbours are the number of such pairs that an atom of its first site has, on average.", "The values leave out spin–orbit coupling.", "The remaining notes are on the crystal's structure and ground state.", "r²SCAN can give a metal moments that are too large, or that the real one lacks, and can choose the wrong order."], "caution": "Some of these results are doubtful; see the notes after them.", "structure": {"cell": {"a": 5.035}, "sites": [["Ti", "6f", 0.2493, 0, 0.5], ["Ir", "1a", 0, 0, 0], ["Ga", "1b", 0.5, 0.5, 0.5]], "relaxed_in": "r²SCAN", "starting_structure": "a calculated one from the Open Quantum Materials Database"}, "values": {"curie_temperature_K": null, "mean_field_temperature_K": null, "curie_weiss_temperature_K": 201, "model_keeps_the_order": false, "magnon_bandwidth_meV": null, "mean_spins_with_what_they_induce_μB": {"Ti": 0.62}, "chief_couplings": [{"pair": "Ti–Ti", "distance_Å": 2.52, "neighbours": 1, "J_meV": 36.6}, {"pair": "Ti–Ti", "distance_Å": 2.52, "neighbours": 1, "J_meV": 8.5}, {"pair": "Ti–Ti", "distance_Å": 3.08, "neighbours": 8, "J_meV": -1.1}, {"pair": "Ti–Ti", "distance_Å": 4.71, "neighbours": 16, "J_meV": 1.5}, {"pair": "Ti–Ti", "distance_Å": 5.04, "neighbours": 2, "J_meV": -5.0}, {"pair": "Ti–Ti", "distance_Å": 5.04, "neighbours": 4, "J_meV": 0.1}, {"pair": "Ti–Ti", "distance_Å": 5.63, "neighbours": 2, "J_meV": 2.0}, {"pair": "Ti–Ti", "distance_Å": 5.63, "neighbours": 4, "J_meV": -0.6}, {"pair": "Ti–Ti", "distance_Å": 5.63, "neighbours": 2, "J_meV": 0.2}, {"pair": "Ti–Ti", "distance_Å": 7.55, "neighbours": 1, "J_meV": -3.1}, {"pair": "Ti–Ti", "distance_Å": 7.55, "neighbours": 9, "J_meV": -0.3}]}, "ground_state": {"method": "r²SCAN", "program": "dft", "energy_above_hull_meV_per_atom": 9, "magnetic_order": "ferromagnetic", "kind_of_order_is_decided_in_this_method": false}, "notes_on_the_results": {"notes": ["In this calculation it is a metal.", "All of one atom's couplings add up to: Ti +51.9 meV. The model fades them out between 12 and 24 Å, and each sum is of the faded ones, though the chief couplings are given whole.", "Cooled in UppASD, the model ends in a spiral or canted state, 2.2 meV per spin below this order. That gain is 7.8% of the cooled state's energy. In that state the Ti–Ti pairs at 2.52 Å that are parallel in this order have a mean cosine of 0.00, and the Ti–Ti pairs at 4.71 Å that are parallel in this order have a mean cosine of 0.00.", "In a classical Monte Carlo (UppASD) the cooled state orders at 98 K, against 218 K in mean field. Since that state isn't the collinear order that was calculated, neither of its temperatures is given as a value. Couplings from small turns may not hold so far from the calculated order, so they suggest only that turning some spins would lower it. Moments this small change their size as they turn, which the model leaves out, so the temperatures may be wrong by a factor of two or more.", "The response is on a k-mesh of 686 points, with a smearing of 0.1 eV.", "A metal's distant couplings converge slowly. In our test on 142 metals of up to 16 atoms, by the force theorem, a k-mesh 1.5 times as fine, with the couplings faded out by 36 Å, changed the mean-field temperature by a median 1%. It changed those stiffnesses and magnon speeds that we would give as values by a median 3%, and one in ten by over 14%, and it reversed the order's stability against small turns in 9 of the metals.", "The remaining notes are on the crystal's structure and ground state.", "The magnetic order is undecided, since the lowest states are too close to rank with confidence."]}, "run_times": {"this_property": ["r²SCAN single point (8 atoms, 108 k-points, spin-polarised, light settings): 6 s on 4 vCPUs (AMD EPYC).", "r²SCAN single point with exchange couplings (8 atoms, 686 k-points, spin-polarised): 10 min on 8 vCPUs (Intel Xeon).", "UppASD, classical Heisenberg Monte Carlo temperature scan with the model's ground state (6 spins and 8,154 couplings per cell, supercells of some thousands of spins): 12 min on 4 vCPUs (AMD EPYC).", "Together these used 2.2 vCPU-hours."]}}